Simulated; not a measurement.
{"material": "amorphous Al₀.₆Zr₀.₄O₁.₇ on Ge", "family": "amorphous insulators on silicon, germanium and other cubic channels", "design": {"channel": "Ge", "host": "Al", "guest": "Zr", "share": 0.4, "nitrogen": 0}, "what": "one periodic stack of amorphous Al₀.₆Zr₀.₄O₁.₇ and Ge(001), with two interfaces", "formula": "Al30Zr20Ge88O101", "method": "A stack is periodic, with two abrupt interfaces on Ge(001), and has no native oxide, interlayer, hydrogen or fixed charge. The insulator has just enough extra anions to take the electrons of the faces' cut bonds. The insulator was melted and quenched between the faces by the learned potential PET-MAD, with every mass set to 25 u, under restraints that keep the channel whole, its back bonds free of anions, the anions apart and the film unpolarised. Then r²SCAN relaxed it for up to about eight steps at one k-point, with the channel's inner planes held, and lined up the two sides by the potentials at their atoms. The insulator's edges are medians over 6 cells of the glass alone, which PET-MAD quenched and r²SCAN relaxed. They are from PBE0 with 1/ε∞ of exact exchange, in one snapshot of PET-MAD's zero-point and 300 K vibrations. The channel's edges are HSE06's at r²SCAN's lattice, with the valence edge raised as spin–orbit coupling raises r²SCAN's. The code is our DFT code, but for the channel's lattice and spin–orbit shift and the glass's ε∞, which are VASP's.", "check_against_measurements": {"summary": "This method failed its check, against internal photoemission from one group on 12 channels and photoemission from seven groups on silicon. Between channels, a change in the insulator's conduction edge over the channel's valence edge was 0.68 eV off (root mean square), where 0.5 was allowed and predicting no change gives 0.70. A change of insulator was 0.69 eV off for electrons, against 0.64, and 0.87 for holes, against 0.92. Without silica, both were about twice as far off as predicting no change. Against internal photoemission, the conduction edges of insulators other than silica lay 0.5 eV too low on silicon, on average, and 0.5 eV too high on germanium. Barriers for holes were 0.7 eV too high on average, and Al₂O₃'s and HfO₂'s on silicon 0.9 to 2.3 eV too high. Nine of the alloy channels weren't compared, SiGe among them. The channel's gap, which the barrier for electrons subtracts, is unchecked, as are the density, the permittivity and the bonds.", "properties": {}}, "caveats": ["The potential feels no long-range field, and it sets where the ions near the interface end up, and so the interface's dipole. Melting eight pairs again in r²SCAN moved their mean barriers by up to 0.7 eV, and the standard errors leave that out.", "A stack has a gap if r²SCAN gives it over 0.3 eV at its one k-point. The others are averaged in, and the mean is unsound if they are the majority.", "By our own rule, a cell is partly crystallised if its cations' strongest Bragg peak is over half a perfect crystal's. Glassy ones have 0.15 to 0.4 of it, and some lie between.", "The hybrid's gaps of these glasses can miss those of real films by about 2 eV either way. Silica's is 9.9 eV against a measured 8.9 (Afanas'ev and Stesmans, 2000)."], "against_photoemission": "This very pair wasn't compared. In the check's Al₂O₃ on Ge, the insulator's conduction edge over the channel's valence edge is 0.58 eV above one group's measured value, and the barrier for holes is 0.48 eV above what follows from that group's gap of the insulator. This design may miss by another amount.", "this_stack": {"electron_barrier_ev": 3.22, "hole_barrier_ev": 2.799, "r2scan_gap_at_one_k_point_ev": 0.853}, "mean_of_all_stacks": {"electron_barrier_ev": 2.967, "hole_barrier_ev": 3.052, "percent_with_a_gap": 90.0}, "partly_crystallised": false, "strongest_bragg_peak_of_the_cations": 0.246, "mean_atom_of_the_channel_faces": {"bonds_to_insulator_anions": 2.062, "bonds_to_insulator_cations": 0.0, "bonds_along_the_face": 0.0, "share_with_under_four_bonds": 0.0}, "largest_force_left_ev_angstrom": 0.171, "quench_ps": 13.8, "structure_from_learned_potential": {"lattice_angstrom": [[11.361, 0.0, 0.0], [0.0, 11.361, 0.0], [0.0, 0.0, 31.674]], "sites_fractional": [["Ge", 0.9843, 0.9992, 0.4538], ["Ge", 0.2775, 0.2861, 0.4505], ["Ge", 0.9922, 0.4717, 0.4508], ["Ge", 0.2667, 0.7478, 0.4479], ["Ge", 0.4763, 0.9728, 0.4466], ["Ge", 0.7842, 0.2682, 0.4439], ["Ge", 0.4853, 0.5009, 0.4493], ["Ge", 0.7651, 0.7915, 0.448], ["Ge", 0.128, 0.3736, 0.4025], ["Ge", 0.3807, 0.1347, 0.4065], ["Ge", 0.1198, 0.8742, 0.4098], ["Ge", 0.3795, 0.6265, 0.3992], ["Ge", 0.624, 0.3752, 0.4073], ["Ge", 0.8916, 0.1308, 0.4003], ["Ge", 0.6248, 0.8791, 0.399], ["Ge", 0.8776, 0.627, 0.4114], ["Ge", 0.0089, 0.2535, 0.3562], ["Ge", 0.2481, 0.003, 0.363], ["Ge", 0.9995, 0.7491, 0.3621], ["Ge", 0.2496, 0.5008, 0.3582], ["Ge", 0.5055, 0.2513, 0.3596], ["Ge", 0.7545, 0.0076, 0.3583], ["Ge", 0.5029, 0.7518, 0.3563], ["Ge", 0.7491, 0.5056, 0.3628], ["Ge", 0.125, 0.125, 0.3138], ["Ge", 0.375, 0.375, 0.3138], ["Ge", 0.125, 0.625, 0.3138], ["Ge", 0.375, 0.875, 0.3138], ["Ge", 0.625, 0.125, 0.3138], ["Ge", 0.875, 0.375, 0.3138], ["Ge", 0.625, 0.625, 0.3138], ["Ge", 0.875, 0.875, 0.3138], ["Ge", 0.0, 0.0, 0.269], ["Ge", 0.25, 0.25, 0.269], ["Ge", 0.0, 0.5, 0.269], ["Ge", 0.25, 0.75, 0.269], ["Ge", 0.5, 0.0, 0.269], ["Ge", 0.75, 0.25, 0.269], ["Ge", 0.5, 0.5, 0.269], ["Ge", 0.75, 0.75, 0.269], ["Ge", 0.125, 0.375, 0.2242], ["Ge", 0.375, 0.125, 0.2242], ["Ge", 0.125, 0.875, 0.2242], ["Ge", 0.375, 0.625, 0.2242], ["Ge", 0.625, 0.375, 0.2242], ["Ge", 0.875, 0.125, 0.2242], ["Ge", 0.625, 0.875, 0.2242], ["Ge", 0.875, 0.625, 0.2242], ["Ge", 0.0, 0.25, 0.1793], ["Ge", 0.25, 0.0, 0.1793], ["Ge", 0.0, 0.75, 0.1793], ["Ge", 0.25, 0.5, 0.1793], ["Ge", 0.5, 0.25, 0.1793], ["Ge", 0.75, 0.0, 0.1793], ["Ge", 0.5, 0.75, 0.1793], ["Ge", 0.75, 0.5, 0.1793], ["Ge", 0.125, 0.125, 0.1345], ["Ge", 0.375, 0.375, 0.1345], ["Ge", 0.125, 0.625, 0.1345], ["Ge", 0.375, 0.875, 0.1345], ["Ge", 0.625, 0.125, 0.1345], ["Ge", 0.875, 0.375, 0.1345], ["Ge", 0.625, 0.625, 0.1345], ["Ge", 0.875, 0.875, 0.1345], ["Ge", 0.0052, 0.0026, 0.0866], ["Ge", 0.2562, 0.2406, 0.0896], ["Ge", 0.0095, 0.4957, 0.0893], ["Ge", 0.2479, 0.7485, 0.0896], ["Ge", 0.5076, 0.9974, 0.0875], ["Ge", 0.7571, 0.2455, 0.0883], ["Ge", 0.5112, 0.4948, 0.0899], ["Ge", 0.7472, 0.7554, 0.0892], ["Ge", 0.1313, 0.3589, 0.0451], ["Ge", 0.388, 0.1246, 0.0423], ["Ge", 0.1346, 0.8775, 0.0411], ["Ge", 0.3772, 0.6177, 0.0504], ["Ge", 0.6476, 0.3801, 0.043], ["Ge", 0.8886, 0.1357, 0.0397], ["Ge", 0.6312, 0.8767, 0.0393], ["Ge", 0.8866, 0.6383, 0.0494], ["Ge", 0.9845, 0.2895, 0.9883], ["Ge", 0.2957, 0.9662, 0.9988], ["Ge", 0.982, 0.7746, 0.9988], ["Ge", 0.2805, 0.4714, 0.0059], ["Ge", 0.4994, 0.2753, 0.0006], ["Ge", 0.7809, 0.9934, 0.9952], ["Ge", 0.4863, 0.7439, 0.0036], ["Ge", 0.7967, 0.5055, 1.0], ["O", 0.7629, 0.1797, 0.8767], ["Al", 0.7197, 0.6431, 0.7949], ["O", 0.387, 0.1965, 0.8325], ["O", 0.6315, 0.0099, 0.6332], ["O", 0.5681, 0.2247, 0.9534], ["O", 0.0536, 0.6665, 0.8556], ["O", 0.0066, 0.5077, 0.7967], ["Zr", 0.999, 0.6961, 0.7869], ["O", 0.3744, 0.4061, 0.7806], ["O", 0.0194, 0.195, 0.8761], ["Zr", 0.8558, 0.4569, 0.7464], ["Al", 0.6798, 0.0656, 0.846], ["Zr", 0.9062, 0.0563, 0.8982], ["O", 0.1636, 0.2693, 0.7662], ["Zr", 0.5971, 0.5512, 0.9182], ["O", 0.6574, 0.1603, 0.7972], ["Al", 0.8222, 0.8415, 0.8436], ["Zr", 0.6567, 0.3156, 0.6755], ["Al", 0.9502, 0.5378, 0.8529], ["O", 0.7428, 0.4887, 0.799], ["O", 0.3902, 0.5447, 0.6554], ["O", 0.5513, 0.3625, 0.8268], ["O", 0.8365, 0.6434, 0.7522], ["Zr", 0.4719, 0.2826, 0.8888], ["Al", 0.0407, 0.0157, 0.6627], ["O", 0.6513, 0.3643, 0.901], ["O", 0.0922, 0.5127, 0.4896], ["O", 0.5576, 0.6302, 0.7991], ["O", 0.1959, 0.7964, 0.8887], ["O", 0.9696, 0.3369, 0.7182], ["O", 0.6806, 0.9065, 0.8592], ["O", 0.0224, 0.7419, 0.727], ["O", 0.2173, 0.5107, 0.7264], ["Zr", 0.0153, 0.9787, 0.5659], ["O", 0.4358, 0.0885, 0.6585], ["O", 0.9264, 0.8693, 0.8871], ["Al", 0.0571, 0.5385, 0.9505], ["O", 0.3087, 0.3086, 0.6683], ["O", 0.9353, 0.8543, 0.8009], ["O", 0.6768, 0.8061, 0.4936], ["Zr", 0.7013, 0.0211, 0.5136], ["Zr", 0.365, 0.7056, 0.6356], ["O", 0.7457, 0.6044, 0.6337], ["O", 0.7536, 0.5484, 0.9502], ["O", 0.2641, 0.0029, 0.946], ["O", 0.2772, 0.6753, 0.4978], ["Zr", 0.8782, 0.6966, 0.5851], ["O", 0.8244, 0.9982, 0.5583], ["O", 0.1568, 0.4672, 0.6422], ["O", 0.1278, 0.2236, 0.5754], ["Zr", 0.2302, 0.3427, 0.6002], ["O", 0.5265, 0.6475, 0.9637], ["O", 0.8726, 0.8721, 0.9797], ["Zr", 0.4333, 0.5282, 0.8267], ["Zr", 0.1879, 0.436, 0.7791], ["O", 0.5668, 0.573, 0.487], ["Al", 0.4003, 0.2013, 0.6929], ["Zr", 0.7302, 0.333, 0.8315], ["O", 0.3537, 0.2114, 0.575], ["Al", 0.2952, 0.9088, 0.9014], ["O", 0.8849, 0.3674, 0.4696], ["O", 0.3326, 0.8621, 0.7451], ["O", 0.8752, 0.3984, 0.8606], ["O", 0.4781, 0.9673, 0.8055], ["Al", 0.771, 0.973, 0.6119], ["Al", 0.2745, 0.9347, 0.6059], ["O", 0.0244, 0.4818, 0.9011], ["O", 0.8473, 0.9209, 0.4641], ["O", 0.8394, 0.6717, 0.8363], ["O", 0.1024, 0.9525, 0.7072], ["O", 0.8434, 0.0234, 0.8341], ["O", 0.3863, 0.8471, 0.9806], ["O", 0.4026, 0.3902, 0.9832], ["O", 0.3375, 0.8803, 0.6575], ["O", 0.5478, 0.1157, 0.8741], ["Al", 0.0527, 0.2123, 0.736], ["O", 0.7288, 0.1573, 0.4769], ["Al", 0.4173, 0.0438, 0.8508], ["O", 0.9929, 0.8147, 0.5587], ["O", 0.9634, 0.7347, 0.6471], ["O", 0.3659, 0.8647, 0.4655], ["O", 0.7749, 0.1935, 0.6994], ["O", 0.3436, 0.431, 0.4724], ["Al", 0.0623, 0.5999, 0.6485], ["O", 0.2903, 0.7831, 0.5832], ["O", 0.5663, 0.2883, 0.6248], ["O", 0.2367, 0.2032, 0.493], ["Al", 0.2211, 0.6898, 0.8401], ["O", 0.1973, 0.6908, 0.6644], ["O", 0.7526, 0.7878, 0.6959], ["O", 0.2009, 0.5435, 0.9667], ["O", 0.9124, 0.0134, 0.6307], ["O", 0.6863, 0.8009, 0.7875], ["O", 0.9607, 0.5451, 0.6059], ["O", 0.3225, 0.2418, 0.9157], ["O", 0.1716, 0.7338, 0.7882], ["Al", 0.9084, 0.2526, 0.6755], ["O", 0.0853, 0.2922, 0.9452], ["O", 0.2587, 0.4622, 0.5572], ["Zr", 0.3958, 0.8512, 0.536], ["Al", 0.7146, 0.2317, 0.928], ["Zr", 0.5087, 0.1384, 0.5984], ["Al", 0.0433, 0.7716, 0.8975], ["Al", 0.8508, 0.4951, 0.6436], ["O", 0.6281, 0.121, 0.5548], ["O", 0.4245, 0.967, 0.5853], ["Al", 0.7806, 0.1566, 0.7546], ["O", 0.9539, 0.457, 0.9858], ["O", 0.45, 0.4713, 0.8879], ["O", 0.0359, 0.1638, 0.6805], ["O", 0.8329, 0.3413, 0.64], ["O", 0.9401, 0.5484, 0.6876], ["Zr", 0.1927, 0.8104, 0.7162], ["O", 0.7659, 0.6352, 0.5431], ["Al", 0.6883, 0.8758, 0.7374], ["O", 0.019, 0.697, 0.9482], ["O", 0.2599, 0.0334, 0.8681], ["O", 0.3786, 0.703, 0.841], ["O", 0.5521, 0.9342, 0.7174], ["Al", 0.6826, 0.7389, 0.6475], ["Zr", 0.1747, 0.1459, 0.91], ["Al", 0.968, 0.3303, 0.9008], ["O", 0.0198, 0.0433, 0.5044], ["O", 0.2236, 0.9926, 0.55], ["O", 0.3878, 0.1227, 0.7428], ["O", 0.5332, 0.7779, 0.6493], ["O", 0.9531, 0.1219, 0.7624], ["O", 0.6125, 0.672, 0.8768], ["O", 0.7794, 0.9957, 0.7504], ["Al", 0.2353, 0.1474, 0.5442], ["O", 0.7655, 0.068, 0.9455], ["O", 0.2458, 0.5318, 0.8309], ["Al", 0.2771, 0.4624, 0.6789], ["O", 0.042, 0.0424, 0.9352], ["Al", 0.4315, 0.9731, 0.7523], ["O", 0.5123, 0.7364, 0.5496], ["Al", 0.2369, 0.5245, 0.5083], ["Al", 0.6323, 0.6753, 0.5219], ["Zr", 0.5351, 0.798, 0.8379], ["O", 0.8137, 0.2981, 0.7758], ["Al", 0.502, 0.9389, 0.6609], ["O", 0.7557, 0.8194, 0.608], ["Al", 0.8942, 0.7049, 0.6977], ["Zr", 0.4691, 0.2554, 0.7821], ["O", 0.5237, 0.2814, 0.7162], ["O", 0.5181, 0.9843, 0.5003], ["Al", 0.9051, 0.9931, 0.784], ["O", 0.7284, 0.4557, 0.7027], ["O", 0.1321, 0.9806, 0.6202], ["O", 0.8641, 0.2804, 0.943], ["O", 0.4367, 0.9017, 0.8812]]}, "structure_after_r2scan": {"lattice_angstrom": [[11.361, 0.0, 0.0], [0.0, 11.361, 0.0], [0.0, 0.0, 31.674]], "sites_fractional": [["Ge", 0.9539, 0.9895, 0.4568], ["Ge", 0.2605, 0.281, 0.4495], ["Ge", 0.9888, 0.4798, 0.4464], ["Ge", 0.2619, 0.7502, 0.4478], ["Ge", 0.4762, 0.9665, 0.4458], ["Ge", 0.781, 0.2806, 0.4408], ["Ge", 0.4734, 0.4895, 0.4531], ["Ge", 0.7491, 0.7801, 0.4427], ["Ge", 0.1222, 0.3741, 0.4003], ["Ge", 0.3777, 0.1337, 0.4085], ["Ge", 0.1077, 0.874, 0.4128], ["Ge", 0.3791, 0.6258, 0.4019], ["Ge", 0.6161, 0.379, 0.4064], ["Ge", 0.8828, 0.1295, 0.4014], ["Ge", 0.6197, 0.8804, 0.3958], ["Ge", 0.875, 0.6307, 0.4077], ["Ge", 0.0042, 0.2484, 0.3559], ["Ge", 0.2443, 0.0009, 0.3641], ["Ge", 0.9995, 0.7499, 0.3606], ["Ge", 0.2507, 0.5009, 0.3581], ["Ge", 0.5021, 0.2488, 0.3595], ["Ge", 0.7527, 0.008, 0.3569], ["Ge", 0.4987, 0.7481, 0.3556], ["Ge", 0.7468, 0.5051, 0.3612], ["Ge", 0.125, 0.125, 0.3138], ["Ge", 0.375, 0.375, 0.3138], ["Ge", 0.125, 0.625, 0.3138], ["Ge", 0.375, 0.875, 0.3138], ["Ge", 0.625, 0.125, 0.3138], ["Ge", 0.875, 0.375, 0.3138], ["Ge", 0.625, 0.625, 0.3138], ["Ge", 0.875, 0.875, 0.3138], ["Ge", 0.0, 0.0, 0.269], ["Ge", 0.25, 0.25, 0.269], ["Ge", 0.0, 0.5, 0.269], ["Ge", 0.25, 0.75, 0.269], ["Ge", 0.5, 0.0, 0.269], ["Ge", 0.75, 0.25, 0.269], ["Ge", 0.5, 0.5, 0.269], ["Ge", 0.75, 0.75, 0.269], ["Ge", 0.125, 0.375, 0.2242], ["Ge", 0.375, 0.125, 0.2242], ["Ge", 0.125, 0.875, 0.2242], ["Ge", 0.375, 0.625, 0.2242], ["Ge", 0.625, 0.375, 0.2242], ["Ge", 0.875, 0.125, 0.2242], ["Ge", 0.625, 0.875, 0.2242], ["Ge", 0.875, 0.625, 0.2242], ["Ge", 0.0, 0.25, 0.1793], ["Ge", 0.25, 0.0, 0.1793], ["Ge", 0.0, 0.75, 0.1793], ["Ge", 0.25, 0.5, 0.1793], ["Ge", 0.5, 0.25, 0.1793], ["Ge", 0.75, 0.0, 0.1793], ["Ge", 0.5, 0.75, 0.1793], ["Ge", 0.75, 0.5, 0.1793], ["Ge", 0.125, 0.125, 0.1345], ["Ge", 0.375, 0.375, 0.1345], ["Ge", 0.125, 0.625, 0.1345], ["Ge", 0.375, 0.875, 0.1345], ["Ge", 0.625, 0.125, 0.1345], ["Ge", 0.875, 0.375, 0.1345], ["Ge", 0.625, 0.625, 0.1345], ["Ge", 0.875, 0.875, 0.1345], ["Ge", 0.0026, 0.003, 0.0871], ["Ge", 0.2518, 0.2418, 0.0899], ["Ge", 0.0048, 0.4979, 0.0902], ["Ge", 0.2445, 0.7501, 0.0907], ["Ge", 0.5025, 0.9994, 0.0878], ["Ge", 0.7511, 0.2484, 0.0888], ["Ge", 0.5075, 0.4966, 0.0902], ["Ge", 0.7452, 0.7559, 0.0899], ["Ge", 0.1244, 0.3625, 0.047], ["Ge", 0.3759, 0.121, 0.0414], ["Ge", 0.1257, 0.872, 0.0413], ["Ge", 0.3685, 0.6165, 0.0518], ["Ge", 0.6367, 0.3778, 0.0419], ["Ge", 0.8755, 0.1296, 0.0413], ["Ge", 0.6233, 0.8735, 0.0407], ["Ge", 0.8745, 0.6295, 0.0492], ["Ge", 0.9739, 0.2856, 0.9962], ["Ge", 0.2824, 0.9603, 0.9982], ["Ge", 0.9701, 0.7652, 0.0007], ["Ge", 0.2695, 0.4737, 0.007], ["Ge", 0.4837, 0.2733, 0.0014], ["Ge", 0.7695, 0.9854, 0.9974], ["Ge", 0.477, 0.7434, 0.0064], ["Ge", 0.7795, 0.5037, 0.9977], ["O", 0.7257, 0.1734, 0.8785], ["Al", 0.6695, 0.6432, 0.7923], ["O", 0.3502, 0.1918, 0.8335], ["O", 0.5962, 0.016, 0.6293], ["O", 0.5444, 0.2198, 0.9532], ["O", 0.995, 0.6505, 0.8583], ["O", 0.9743, 0.4966, 0.796], ["Zr", 0.9348, 0.6905, 0.7909], ["O", 0.3364, 0.4006, 0.784], ["O", 0.9897, 0.1859, 0.8792], ["Zr", 0.8129, 0.4508, 0.7471], ["Al", 0.6407, 0.0633, 0.8463], ["Zr", 0.8744, 0.0498, 0.8998], ["O", 0.1268, 0.2668, 0.766], ["Zr", 0.5653, 0.5475, 0.9192], ["O", 0.6149, 0.1498, 0.797], ["Al", 0.7843, 0.8523, 0.8453], ["Zr", 0.6177, 0.313, 0.6767], ["Al", 0.967, 0.4967, 0.8536], ["O", 0.7157, 0.4922, 0.8044], ["O", 0.3584, 0.5595, 0.6595], ["O", 0.5184, 0.3547, 0.8285], ["O", 0.7857, 0.6364, 0.7512], ["Zr", 0.4398, 0.2721, 0.8904], ["Al", 0.0084, 0.0072, 0.6664], ["O", 0.6238, 0.3646, 0.9014], ["O", 0.0859, 0.5229, 0.4858], ["O", 0.5167, 0.6106, 0.8021], ["O", 0.15, 0.7855, 0.8859], ["O", 0.9274, 0.331, 0.7199], ["O", 0.6355, 0.904, 0.8544], ["O", 0.9669, 0.7346, 0.7314], ["O", 0.1848, 0.5163, 0.727], ["Zr", 0.9845, 0.9862, 0.5696], ["O", 0.406, 0.1017, 0.6563], ["O", 0.8826, 0.8619, 0.8902], ["Al", 0.043, 0.53, 0.9513], ["O", 0.2736, 0.3162, 0.6687], ["O", 0.9199, 0.8606, 0.8053], ["O", 0.6362, 0.7332, 0.4748], ["Zr", 0.6841, 0.0579, 0.5166], ["Zr", 0.326, 0.7199, 0.6398], ["O", 0.7131, 0.6021, 0.635], ["O", 0.7313, 0.5454, 0.9487], ["O", 0.2358, 0.9849, 0.9457], ["O", 0.2765, 0.675, 0.4975], ["Zr", 0.8512, 0.7009, 0.5866], ["O", 0.7921, 0.0136, 0.5629], ["O", 0.1277, 0.4796, 0.6428], ["O", 0.0886, 0.238, 0.5743], ["Zr", 0.1937, 0.3526, 0.6001], ["O", 0.5092, 0.6397, 0.9679], ["O", 0.8609, 0.8632, 0.9832], ["Zr", 0.3921, 0.5197, 0.8304], ["Zr", 0.154, 0.4327, 0.7778], ["O", 0.5373, 0.5231, 0.5006], ["Al", 0.3608, 0.2048, 0.6931], ["Zr", 0.6999, 0.3392, 0.8346], ["O", 0.3132, 0.219, 0.5756], ["Al", 0.2532, 0.8971, 0.8985], ["O", 0.8804, 0.3794, 0.4661], ["O", 0.2948, 0.8546, 0.7408], ["O", 0.8592, 0.387, 0.8638], ["O", 0.4283, 0.9622, 0.8036], ["Al", 0.739, 0.9721, 0.6142], ["Al", 0.2439, 0.943, 0.6016], ["O", 0.0252, 0.4549, 0.9039], ["O", 0.818, 0.9075, 0.4681], ["O", 0.7749, 0.7046, 0.8291], ["O", 0.0561, 0.9439, 0.7132], ["O", 0.8059, 0.0179, 0.8354], ["O", 0.3796, 0.8465, 0.9826], ["O", 0.3881, 0.3893, 0.9837], ["O", 0.3146, 0.9, 0.6515], ["O", 0.5083, 0.1056, 0.8746], ["Al", 0.0126, 0.2088, 0.7379], ["O", 0.7272, 0.1815, 0.4781], ["Al", 0.3768, 0.0373, 0.8499], ["O", 0.9628, 0.8225, 0.5616], ["O", 0.9262, 0.7336, 0.6497], ["O", 0.358, 0.87, 0.4665], ["O", 0.7345, 0.1873, 0.7009], ["O", 0.3266, 0.424, 0.4711], ["Al", 0.0276, 0.6043, 0.6512], ["O", 0.2727, 0.7863, 0.5818], ["O", 0.5318, 0.2976, 0.6245], ["O", 0.2088, 0.2024, 0.4918], ["Al", 0.1784, 0.6832, 0.839], ["O", 0.1571, 0.7036, 0.6686], ["O", 0.7121, 0.788, 0.6944], ["O", 0.1855, 0.5432, 0.9682], ["O", 0.8789, 0.0082, 0.6349], ["O", 0.6071, 0.7909, 0.7784], ["O", 0.9322, 0.5468, 0.6067], ["O", 0.2944, 0.2259, 0.9185], ["O", 0.1184, 0.7245, 0.7899], ["Al", 0.8691, 0.2448, 0.6773], ["O", 0.0592, 0.2689, 0.9504], ["O", 0.2347, 0.4659, 0.5567], ["Zr", 0.3912, 0.8398, 0.5359], ["Al", 0.6885, 0.2357, 0.9287], ["Zr", 0.4709, 0.1519, 0.5964], ["Al", 0.9974, 0.7611, 0.8982], ["Al", 0.8205, 0.4927, 0.6417], ["O", 0.5872, 0.1548, 0.5504], ["O", 0.3935, 0.9791, 0.5767], ["Al", 0.7392, 0.1504, 0.7565], ["O", 0.9367, 0.4497, 0.9857], ["O", 0.4151, 0.4616, 0.8911], ["O", 0.9985, 0.1576, 0.6832], ["O", 0.7966, 0.3397, 0.6426], ["O", 0.8999, 0.5432, 0.6883], ["Zr", 0.1398, 0.797, 0.7257], ["O", 0.751, 0.6325, 0.5431], ["Al", 0.6426, 0.8766, 0.7346], ["O", 0.9952, 0.6855, 0.9491], ["O", 0.2194, 0.0248, 0.8672], ["O", 0.3336, 0.6948, 0.8378], ["O", 0.5127, 0.9458, 0.7147], ["Al", 0.6451, 0.7367, 0.6458], ["Zr", 0.1436, 0.1325, 0.912], ["Al", 0.9416, 0.3163, 0.9069], ["O", 0.9803, 0.0463, 0.5064], ["O", 0.1753, 0.0065, 0.5528], ["O", 0.346, 0.1218, 0.7419], ["O", 0.4993, 0.7835, 0.6481], ["O", 0.9099, 0.1243, 0.7654], ["O", 0.5598, 0.6696, 0.8786], ["O", 0.7436, 0.9861, 0.7522], ["Al", 0.1947, 0.1578, 0.544], ["O", 0.7451, 0.0551, 0.9478], ["O", 0.194, 0.5231, 0.8342], ["Al", 0.2474, 0.4701, 0.6797], ["O", 0.0138, 0.0219, 0.9341], ["Al", 0.3886, 0.9707, 0.7498], ["O", 0.511, 0.7325, 0.5487], ["Al", 0.2276, 0.5249, 0.5068], ["Al", 0.615, 0.6469, 0.52], ["Zr", 0.4922, 0.7928, 0.8344], ["O", 0.767, 0.2948, 0.7776], ["Al", 0.4695, 0.9491, 0.6585], ["O", 0.7228, 0.8195, 0.6078], ["Al", 0.8478, 0.6986, 0.6981], ["Zr", 0.4359, 0.2489, 0.7831], ["O", 0.4836, 0.2815, 0.7176], ["O", 0.5353, 0.9662, 0.4977], ["Al", 0.8733, 0.989, 0.7842], ["O", 0.6793, 0.4496, 0.7077], ["O", 0.1009, 0.9771, 0.6235], ["O", 0.833, 0.2756, 0.9459], ["O", 0.3946, 0.8925, 0.8789]]}, "definitions": "The barrier for holes is the channel's valence edge less the insulator's, and that for electrons is the insulator's conduction edge less the channel's. By our own rule, the glass's valence edge passes over one filled level for every 20 anions, which in oxides usually puts it 0.2 to 0.7 eV under the highest, and with nitrogen can put it further. Its conduction edge passes over up to as many empty levels that are spread over fewer than ten atoms.", "run_times": ["r²SCAN and HSE06 on the channel's crystal in our DFT code (8 atoms): 44 s on 16 vCPUs (Intel Xeon).", "melt, quench and vibrations of the glass with PET-MAD, 6 runs (108 atoms): 985 to 3,198 s each on 4 vCPUs (AMD EPYC, Intel Xeon).", "r²SCAN relaxation of the glass in our DFT code, 6 runs (108 atoms): 69 to 282 s each on 16 vCPUs (AMD EPYC, Intel Xeon).", "levels of the glass in our DFT code, once with HSE06 and twice with dielectric-dependent PBE0, 6 runs (108 atoms): 236 to 320 s each on 16 vCPUs (AMD EPYC).", "melt and quench of the insulator on the channel with PET-MAD, 10 runs (239 atoms): 678 to 1,174 s each on 16 vCPUs (AMD EPYC, Intel Xeon).", "r²SCAN relaxation of the stack in our DFT code, 10 runs (239 atoms): 164 to 613 s each on 16 vCPUs (AMD EPYC, Intel Xeon)."]}